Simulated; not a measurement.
{"formula": "MgSb2F8", "space_group": "C2/m", "property": "band gap", "method": {"name": "HSE06, without phonons or spin–orbit coupling, but for the values that name the coupling", "program": "dft"}, "notes": ["HSE06's band edges were sought on its k-mesh, at points where the ground state's bands lie at or near their edges, and where its own levels pointed to a narrower gap. So a place that symmetry doesn't fix is usually taken from those bands, and is only rough.", "The change that spin–orbit coupling makes to the gap is from HSE06 made self-consistent with it.", "Coordinates of k are in the reciprocal axes of the conventional cell."], "values": {"band_gap_eV": 5.34, "gap_type": "direct", "valence_top_at": "near k = (0, 0.29, 0.5)", "conduction_bottom_at": "near k = (0, 0.29, 0.5)", "least_direct_gap_eV": 5.34, "band_gap_with_spin_orbit_eV": 5.28, "least_direct_gap_with_spin_orbit_eV": 5.28}, "structure": {"cell": {"a": 9.532, "b": 7.482, "c": 4.726, "beta": 108.58}, "sites": [["Mg", "2a", 0, 0, 0], ["Sb", "4i", 0.3019, 0, 0.5841], ["F", "4i", 0.1209, 0, 0.7491], ["F", "4i", 0.3842, 0, 0.2379], ["F", "8j", 0.1495, 0.1682, 0.2886]], "relaxed_in": "r²SCAN+rVV10", "starting_structure": "a calculated one from the Alexandria database"}, "ground_state": {"method": "r²SCAN+rVV10", "program": "dft", "energy_above_hull_meV_per_atom": 90, "band_gap_eV": 4.46, "band_gap_with_spin_orbit_eV": 4.4, "magnetic_order": "none"}, "notes_on_the_results": {"on_the_method": {"known_error": "In our tests on ten ionic halides to which it gave 4 to 6 eV, HSE06 was 1.1 to 2.6 eV narrower than the measured band gap."}}, "run_times": {"this_property": ["HSE06 single point with band energies, 2 runs (11 atoms): 11 s (30 k-points, bands at 2 k-points) and 13 s (36 k-points, bands at 6 k-points) on 16 vCPUs (AMD EPYC).", "HSE06+SOC single point with band energies (11 atoms, 30 k-points, bands at 2 k-points): 61 s on 16 vCPUs (AMD EPYC).", "Together these used 23 vCPU-minutes."]}}